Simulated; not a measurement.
{"material": "amorphous Ti₆₀Ta₃₁Ba₉ oxide", "family": "optical oxide films and glasses", "design": {"base": "Ti", "second": "Ba", "second_percent": 9, "third": "Ta", "third_percent": 31, "fourth": null, "fourth_percent": 0}, "nominal_atomic_percent": {"Ba": 2.94, "O": 67.37, "Ta": 10.11, "Ti": 19.58}, "method": "One cell of this glass, which learned potentials quenched from the melt and DFT then relaxed. One cell's values scatter about the glass's. Springs kept the hot anions from pairing. So fast a quench leaves more disorder than a real glass has, and the composition may really crystallise or unmix. VASP then calculated the cells in r²SCAN+rVV10 at one k-point, without spin. A cell counts as relaxed if no force is over 0.15 eV/Å. A learned potential proposes how the ions follow a strain or a field, and directions in which it slides are pinned. That can leave one cell's modulus a fifth too high. The moduli are Voigt's averages, an upper bound. Neighbours are counted within 1.32 times the cation's usual distance to its three nearest anions, and their means are over the cations. The mean bond length averages each kind of bond's median. The formation energy is from the elements' crystals and molecules, whose runs had their own cutoff and k-meshes, with no correction. The electrons' responses are plain r²SCAN's. The spectrum is of independent electrons on a finer mesh, with the empty bands raised by HSE06's shift. Tauc's line is fitted where α is 30,000 to 200,000 per cm, and no gap is given where it ends well below the cells' lowest transitions. The index is at 633 nm, from ε∞ in a finite field, with that spectrum's dispersion.", "check_against_measurements": {"summary": "Against measurements on dense films and bulk glasses of oxides and oxynitrides, this method's mean error, and its root-mean-square error in a change, were: density 1% low and 5% (45 cases); Young's modulus 18% low and 21% (29 cases); index 1% high and 3% (34 cases); dielectric constant κ 3% low and 37% (76 cases); Tauc gap 13% low and 23% (31 cases, and 1 with no value). Over amorphous materials of all sorts, they were 1% high and 2% for 50 bond lengths, and 1% high and 13% for 53 coordination numbers. No formation energy or thermal conductivity was compared.", "properties": {"density": {"bar": "met", "least_change_taken_as_resolved": "12%"}, "Young's modulus": {"bar": "missed, with an error in a change of 21% (23% among films), against a bar of 11% and 64% for predicting no change", "least_change_taken_as_resolved": "26%"}, "refractive index": {"bar": "missed, with an error in a change of 4.1% among films, against a bar of 3.5% and 19% for predicting no change", "least_change_taken_as_resolved": "7%"}, "dielectric constant κ": {"bar": "missed, with an error in a change of 37% (45% among films), against a bar of 15% and 90% for predicting no change", "least_change_taken_as_resolved": "57%"}, "Tauc gap": {"bar": "missed, with an error in a change of 23%, against a bar of 9% and 39% for predicting no change", "least_change_taken_as_resolved": "26%"}, "mean bond length": {"bar": "missed, with an error in a change of 2.7% among films, against a bar of 2% and 22% for predicting no change", "least_change_taken_as_resolved": "4%"}, "mean coordination number": {"bar": "missed, with an error in a change of 13% (15% among films), against a bar of 10% and 69% for predicting no change", "least_change_taken_as_resolved": "17%"}}}, "atoms_in_the_cell": {"Ba": 3, "O": 68, "Ta": 10, "Ti": 20}, "density_g_per_cm3": 5.53, "youngs_modulus_gpa": 102.487, "mean_coordination": 5.848, "mean_bond_length_angstrom": 2.048, "formation_energy_ev_per_atom": -3.227, "bulk_modulus_gpa": 89.552, "shear_modulus_gpa": 39.139, "failures": [], "structure_from_the_learned_potential": {"cubic_cell_side_angstrom": 10.864, "positions_angstrom": {"Ba": [[1.678, 0.539, 10.14], [8.394, 0.016, 2.603], [8.79, 3.201, 6.292]], "O": [[2.408, 3.263, 0.039], [5.591, 8.103, 6.09], [9.206, 4.09, 9.011], [6.652, 3.416, 3.063], [4.261, 5.988, 7.428], [3.764, 10.514, 5.81], [8.657, 6.496, 10.263], [4.932, 1.837, 7.247], [8.481, 8.482, 1.384], [9.189, 9.798, 9.889], [5.303, 2.9, 5.228], [9.89, 9.526, 4.349], [8.384, 7.968, 5.565], [7.753, 1.661, 0.55], [10.426, 1.045, 4.144], [2.712, 8.074, 6.749], [3.791, 7.201, 10.086], [6.727, 8.09, 3.759], [5.386, 6.057, 2.858], [7.745, 5.388, 1.889], [4.129, 8.937, 3.579], [6.581, 10.637, 4.579], [7.629, 8.858, 7.771], [9.171, 3.542, 1.317], [9.324, 6.768, 3.221], [10.396, 7.521, 8.816], [2.807, 6.831, 1.498], [1.67, 2.561, 4.788], [10.032, 4.139, 4.097], [5.501, 5.317, 5.254], [3.049, 4.111, 6.519], [8.759, 1.467, 8.78], [2.971, 9.456, 0.896], [2.314, 1.781, 7.928], [2.706, 0.956, 1.716], [0.918, 2.758, 2.272], [2.114, 10.44, 3.705], [3.363, 4.17, 3.297], [1.392, 5.399, 5.072], [10.755, 2.435, 10.487], [5.57, 10.601, 1.462], [1.207, 9.858, 6.172], [4.492, 0.967, 3.617], [3.411, 6.942, 4.849], [4.459, 1.201, 9.945], [8.831, 5.953, 7.614], [4.511, 9.347, 8.547], [4.704, 4.816, 0.488], [6.193, 10.695, 6.902], [6.005, 7.585, 0.92], [6.719, 4.33, 7.585], [1.725, 8.942, 9.273], [10.691, 7.407, 6.254], [0.378, 4.111, 7.412], [0.015, 0.105, 1.566], [10.86, 1.582, 6.684], [0.557, 5.1, 2.099], [6.28, 6.699, 8.998], [1.207, 8.039, 4.083], [10.124, 9.586, 7.525], [5.491, 2.538, 0.929], [8.586, 0.184, 6.385], [7.189, 4.014, 10.337], [0.459, 5.161, 10.257], [1.466, 6.382, 7.89], [4.461, 3.746, 8.884], [6.673, 0.03, 9.441], [0.357, 8.001, 0.536]], "Ta": [[10.63, 5.451, 8.572], [7.28, 7.207, 2.206], [10.392, 0.001, 5.809], [1.012, 8.437, 7.647], [5.132, 0.822, 5.397], [9.547, 8.117, 10.667], [1.518, 4.111, 3.735], [4.947, 3.864, 7.047], [1.025, 0.896, 2.812], [2.711, 8.955, 4.875]], "Ti": [[2.259, 8.055, 0.204], [9.632, 4.961, 2.622], [10.31, 7.802, 4.445], [4.724, 7.449, 8.515], [4.201, 3.229, 10.554], [3.863, 10.572, 2.413], [1.549, 2.728, 6.778], [5.991, 0.887, 0.199], [5.165, 4.192, 3.789], [0.778, 3.742, 0.593], [6.965, 9.252, 5.802], [8.975, 2.628, 10.15], [8.359, 10.553, 8.365], [4.481, 6.464, 1.037], [5.109, 0.148, 8.4], [2.622, 6.005, 6.415], [7.514, 5.335, 9.07], [5.195, 7.079, 4.563], [9.015, 7.772, 7.223], [7.231, 3.545, 1.31]]}}, "structure_relaxed_by_dft": {"cubic_cell_side_angstrom": 10.861, "positions_angstrom": {"Ba": [[1.712, 0.566, 10.132], [8.388, 10.854, 2.584], [8.827, 3.205, 6.371]], "O": [[2.488, 3.321, 0.052], [5.55, 8.088, 6.077], [9.235, 4.094, 9.057], [6.605, 3.469, 3.047], [4.255, 5.998, 7.414], [3.708, 10.535, 5.752], [8.636, 6.478, 10.267], [5.0, 1.854, 7.22], [8.526, 8.438, 1.436], [9.173, 9.752, 9.941], [5.241, 2.909, 5.183], [9.733, 9.48, 4.446], [8.308, 7.814, 5.622], [7.742, 1.637, 0.562], [10.441, 0.974, 4.128], [2.691, 8.092, 6.752], [3.823, 7.186, 10.055], [6.729, 8.13, 3.775], [5.412, 6.099, 2.857], [7.728, 5.374, 1.828], [4.148, 8.873, 3.607], [6.612, 10.662, 4.572], [7.618, 8.924, 7.74], [9.13, 3.508, 1.332], [9.244, 6.695, 3.288], [10.387, 7.521, 8.831], [2.87, 6.775, 1.462], [1.679, 2.546, 4.757], [10.041, 4.066, 4.086], [5.402, 5.34, 5.238], [3.037, 4.117, 6.519], [8.853, 1.455, 8.875], [2.984, 9.42, 0.913], [2.352, 1.756, 7.889], [2.733, 0.969, 1.69], [0.939, 2.773, 2.252], [2.138, 10.407, 3.639], [3.308, 4.24, 3.289], [1.341, 5.4, 5.106], [10.819, 2.504, 10.513], [5.57, 10.562, 1.423], [1.173, 9.862, 6.174], [4.517, 0.946, 3.573], [3.344, 6.956, 4.854], [4.469, 1.225, 9.921], [8.85, 5.919, 7.641], [4.515, 9.352, 8.552], [4.9, 4.787, 0.511], [6.089, 10.616, 6.843], [6.047, 7.603, 0.905], [6.722, 4.341, 7.561], [1.725, 8.946, 9.289], [10.65, 7.421, 6.297], [0.406, 4.093, 7.444], [0.038, 0.141, 1.538], [0.023, 1.585, 6.665], [0.517, 5.114, 2.122], [6.309, 6.708, 8.94], [1.125, 8.061, 4.107], [10.104, 9.609, 7.555], [5.482, 2.484, 0.94], [8.571, 0.275, 6.467], [7.204, 3.947, 10.291], [0.497, 5.22, 10.274], [1.467, 6.405, 7.896], [4.457, 3.769, 8.849], [6.684, 0.073, 9.371], [0.388, 7.954, 0.57]], "Ta": [[10.649, 5.455, 8.579], [7.285, 7.178, 2.236], [10.352, 0.001, 5.824], [0.993, 8.456, 7.669], [5.121, 0.824, 5.373], [9.564, 8.072, 10.698], [1.466, 4.129, 3.745], [4.95, 3.893, 6.989], [1.049, 0.917, 2.8], [2.67, 8.951, 4.881]], "Ti": [[2.273, 8.017, 0.216], [9.587, 4.909, 2.621], [10.238, 7.768, 4.492], [4.761, 7.467, 8.457], [4.259, 3.231, 10.512], [3.861, 10.567, 2.387], [1.57, 2.719, 6.756], [6.007, 0.864, 0.178], [5.111, 4.241, 3.777], [0.849, 3.797, 0.589], [6.94, 9.22, 5.782], [9.005, 2.653, 10.235], [8.423, 10.575, 8.419], [4.548, 6.47, 0.915], [5.104, 0.166, 8.37], [2.606, 6.018, 6.411], [7.53, 5.308, 9.058], [5.121, 7.179, 4.464], [8.964, 7.761, 7.265], [7.142, 3.545, 1.289]]}}, "run_times": ["melt and quench on the learned potential PET-MAD-S 1.6 (with VASP's single points, to correct its pressure), 6 runs (98 to 101 atoms): 6,879 to 9,375 s each on 4 vCPUs (AMD EPYC).", "r²SCAN+rVV10 relaxation in VASP, 6 runs (98 to 101 atoms): 857 to 4,050 s each on 16 vCPUs (AMD EPYC, Intel Xeon).", "r²SCAN response to a field in VASP, 4 runs (98 to 101 atoms): 2,697 to 3,599 s each on 16 vCPUs (AMD EPYC).", "r²SCAN+rVV10 force constants in VASP, 4 runs (98 to 101 atoms): 999 to 1,335 s each on 16 vCPUs (AMD EPYC, Intel Xeon).", "r²SCAN+rVV10 elastic constants in VASP, 6 runs (98 to 101 atoms): 926 to 1,793 s each on 16 vCPUs (AMD EPYC, Intel Xeon).", "HSE06 levels in VASP, 4 runs (98 to 101 atoms): 224 to 494 s each on 16 vCPUs (AMD EPYC, Intel Xeon).", "r²SCAN optical spectrum in VASP, 4 runs (98 to 101 atoms): 882 to 1,172 s each on 16 vCPUs (AMD EPYC, Intel Xeon)."]}